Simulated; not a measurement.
{"formula": "Li2B4O7", "space_group": "I4_1cd", "property": "relaxed structure and ground state", "method": {"name": "rVV10", "program": "VASP 6.6.1", "in_general": "The crystal is relaxed with density functional theory in VASP, a plane-wave PAW code, using rVV10, a nonlocal van der Waals functional, with spin. DFT starts from a learned potential's guess (PET-MAD or PET-OMat) where that lies near the starting structure, and from the starting structure too where the guess goes far. A few collinear magnetic orders are tried wherever a moment survives, and the relaxation keeps the starting symmetry unless such an order lowers it. All this is at 0 K, for perfectly ordered crystals, without zero-point energy, spin–orbit coupling or a Hubbard U. VASP gives the energies, forces and stresses, and our own optimiser moves the atoms and the cell, with the stress corrected for the finite cutoff."}, "structure": {"cell": {"a": 9.503, "c": 10.413}, "sites": [["Li", "16b", 0.1534, 0.1682, 0], ["B", "16b", 0.0542, 0.1124, 0.7369], ["B", "16b", 0.0876, 0.3317, 0.6063], ["O", "8a", 0, 0, 0.1556], ["O", "16b", 0.0562, 0.3421, 0.0861], ["O", "16b", 0.0667, 0.1789, 0.3115], ["O", "16b", 0.1396, 0.2184, 0.6712]], "relaxed_in": "rVV10", "starting_structure": "a measured one from the Crystallography Open Database", "before_relaxation": {"space_group": "I4_1cd", "cell": {"a": 9.479, "c": 10.29}, "sites": [["Li", "16b", 0.1497, 0.1651, 0], ["B", "16b", 0.0537, 0.1125, 0.7316], ["B", "16b", 0.0861, 0.3319, 0.5999], ["O", "8a", 0, 0, 0.1492], ["O", "16b", 0.0568, 0.3438, 0.0803], ["O", "16b", 0.0671, 0.1776, 0.3054], ["O", "16b", 0.1372, 0.2183, 0.6645]]}}, "values": {"volume_Å3_per_atom": 9.04, "density_g_per_cm3": 2.39, "formation_energy_eV_per_atom": -2.534, "band_gap_eV": 5.7, "least_direct_gap_eV": 5.77, "magnetic_order": "none"}, "measured": ["Measured at an unlisted temperature: a = 9.479 Å and c = 10.290 Å (Muradyan et al., Kristallografiya 34, 1400, 1989; COD 1511473). The relaxed volume is 1.7% larger. In the measured cell, the relaxed fractional coordinates put every atom within 0.07 Å of its measured place."], "notes_on_the_results": {"notes": ["Relaxed Li₂B₄O₇: space group I4_1cd, 52 atoms in the primitive cell, 9.04 Å³ per atom, 2.39 g/cm³", "Neighbours: Li has 5 O (4 at 1.97 to 2.10 and 1 at 2.70 Å) [2 more O at 2.87 Å]. B1 has 4 O (2 at 1.46 and 2 at 1.52 Å). B2 has 3 O (1 at 1.36, 1 at 1.38 and 1 at 1.39 Å). O1 has 2 B at 1.46 Å (109° apart) and 2 Li at 2.70 Å. O2 has 2 B at 1.39 and 1.52 Å (120° apart) and 2 Li at 2.01 and 2.10 Å. O3 and O4 have 2 B at 1.36 to 1.52 Å (116 to 125° apart) and 1 Li at 1.97 to 2.10 Å. The shortest Li–B distance is 2.67 Å and Li–Li 3.11 Å.", "Formation energy: −2.534 eV per atom, from bcc Li (space group Im-3m), α-rhombohedral B (space group R-3m) and O₂ molecules.", "Magnetism: no moments survive from a start with parallel spins.", "Band gap (rVV10): 5.70 eV, indirect, from the zone-boundary point k = (0, 0, 1) to Γ. The least direct gap is 5.77 eV, at Γ. Here k is in the reciprocal axes of the conventional cell."]}, "run_times": {"this_calculation": ["The learned potential PET-MAD, first guess at the structure, which DFT may not use (52 atoms): 11 s on 4 vCPUs (Intel Xeon).", "VASP, rVV10 single point, 2 runs (52 atoms): 1.9 min (16 k-points, spin-polarised, light settings) and 3.5 min (75 k-points) on 32 vCPUs.", "The learned potential PET-OMat, finite-difference Hessian to precondition DFT's relaxation (52 atoms): 18 s on 4 vCPUs (AMD EPYC).", "VASP, rVV10 relaxation (52 atoms, 16 k-points, 4 steps): 5.5 min on 32 vCPUs (AMD EPYC).", "VASP, rVV10 single point with band energies (52 atoms, 3×3×3 k-mesh, bands at 49 k-points): 5.3 min on 32 vCPUs (AMD EPYC).", "Together these used 8.7 vCPU-hours."]}}